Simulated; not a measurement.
{"subject": "Diffusion of one Sn adatom on bare GaN(10-10)", "series": ["Adatoms on bare GaN(10-10), in which the adatom changes", "Sn adatoms on bare faces of compounds and semiconductors, in which the substrate changes"], "substrate": "The cell has Ga₄₈N₄₈ and one adatom, in 10.85 × 10.35 Å at 118°, and is 24.6 Å high. The slab was cut from the bulk crystal, with 4 bilayers and a bare, relaxed back. The lowest 2 are held. Its lattice constants are r²SCAN+rVV10's. The clean slab was relaxed in each semilocal method, also from one random shake, which found nothing lower by over 0.02 eV.", "method": {"r²SCAN+rVV10": "Plane-wave PAW in the DFT code, with a cutoff of 510 eV (the middle of a smooth one), 2 × 2 k-points centred on Γ, Gaussian smearing of 0.01 eV extrapolated to zero, and a dipole correction. Spin is collinear, with a free moment. Each site and saddle is converged to 0.03 eV/Å on DFT's own forces, and each saddle's DFT curvature along its path is negative or nearly zero, unless a doubt says otherwise. Forces had an SCF tolerance of 1e-6 eV an atom, which is looser than the default. Each energy had the default, and the program's search for lower electronic states.", "rev-vdW-DF2": "Converged in the same way in the same cell, with a cutoff of 510 eV. Its points began at r²SCAN+rVV10's, and it had no search of its own for other sites or paths.", "PBEsol": "Converged in the same way in the same cell, with a cutoff of 510 eV. Its points began at r²SCAN+rVV10's, and it had no search of its own for other sites or paths.", "HSE06+D3(BJ)": "Single points on r²SCAN+rVV10's structures, at 510 eV, with the search for lower electronic states. D3 has its published weights, under which its coefficients can jump along a path, so the barriers are HSE06's without it. Only each route's highest saddle was repeated.", "search": "The learned potential PET-MAD-S v1.6.0, corrected to this case's 75 r²SCAN+rVV10 points, proposed the structures. From 18 unlike places it found 3 sites and traced 6 paths between sites. Exchange with the surface's atoms isn't covered. Every energy here is DFT's, but which sites a saddle joins, and the stability of each point in other directions, rest on that corrected potential. One more round let routes stop at minima beneath the surface that lie above the lowest site, and gave no clearly lower route on the corrected potential.", "left_out": "The energies have no zero-point or thermal part, and no spin–orbit coupling. The cell is neutral, and the surface has no defects but those named."}, "known_errors": ["Against 87 measured barriers on flat faces, mostly of metals, r²SCAN+rVV10's median error is 26% (0.08 eV), more often too high than too low, which misses our mark of 20%. Between cases that share an adatom or a substrate and differ by over 0.1 eV, it has the right order in 169 of 186 pairs, with a mean error of 47% of the mean difference. The measurements have errors too, and those of different laboratories sometimes differ severalfold. Only 9 of them aren't on metals (Ge(001), Si(001), TiO2(110), graphene), and there the median error is 31% (0.09 eV), or 26% in PBEsol.", "Against 26 measured adsorption energies of metal atoms, nearly all on metals, r²SCAN+rVV10's median error is 26% (0.53 eV; always guessing the measured median gives 15%), and it binds too strongly in 21. That misses our mark of 10%.", "A harder search from other starts, begun on another potential, was made for 19 random cases of this sort (4 slower ones, on the less symmetric faces above all, had not ended, and may do worse). It changed 1 of 18 barriers by over 0.03 eV (+0.12 eV), and 3 more had a value in only one of the searches. Rearranged structures are only met by chance, and it met one over 0.1 eV below the usual search's lowest in 4 of those cases. In one its lowest site was 0.1 eV (3%) lower.", "Thicker or wider slabs of this sort weren't tried with an adatom."], "meanings": "An adsorption energy is from the clean slab and the free atom, and is negative where the atom binds. A barrier for hopping is the highest saddle on the lowest route that was found from the adatom's lowest site to a copy of it, less that site's energy. A structure counts as rearranged, and not as a site, if an atom of the slab has left its place, or if the adatom lies over 2 Å below where it would touch the slab from above (by covalent radii).", "doubts": ["Some of these results are doubtful; see the notes after them."], "energies_eV": {"barrier for hopping, in the easiest direction": {"r²SCAN+rVV10": 0.418, "rev-vdW-DF2": 0.38, "PBEsol": 0.373, "HSE06": 0.548}, "barrier for hopping, in any other direction": {"r²SCAN+rVV10": 1.4, "rev-vdW-DF2": 1.451, "PBEsol": 1.421, "HSE06": 1.576}, "adsorption energy": {"r²SCAN+rVV10": -2.839, "rev-vdW-DF2": -2.887, "PBEsol": -2.865, "HSE06+D3(BJ)": -2.943}}, "agreement_between_methods": ["The barrier for hopping spans 0.175 eV among these 4 methods, or 41% of their mean size.", "The adsorption energy spans 0.104 eV among these 4 methods, or 4% of their mean size.", "They agree on the sign of each energy that more than one of them gives."], "rates_per_second": {"about": "At 25, 100, 250 and 400 °C, for crossing one copy of that saddle from the site that its barrier counts from, by transition-state theory with no tunnelling or recrossing. Every method takes r²SCAN+rVV10's prefactors, which treat the adatom alone, on a held slab, as a quantum harmonic oscillator. The prefactors haven't been checked against measurements, and an error of 0.1 eV in a barrier changes a rate 49-fold at 25 °C and 5.6-fold at 400 °C.", "hopping, in the easiest direction": {"prefactor": "2.3e12, 2.3e12, 2.3e12, 2.3e12 (from vibrations of 1.0, 3.1 and 4.8 THz at the site, and 1.2 and 5.0 THz across the saddle)", "r²SCAN+rVV10": "2.0e5, 5.2e6, 2.2e8, 1.7e9", "rev-vdW-DF2": "8.7e5, 1.7e7, 5.0e8, 3.3e9", "PBEsol": "1.1e6, 2.1e7, 5.9e8, 3.7e9", "HSE06": "1.3e3, 9.2e4, 1.2e7, 1.8e8", "fastest_over_slowest": "9.1e2, 2.3e2, 49, 20"}, "hopping, in any other direction": {"prefactor": "2.9e12, 2.8e12, 2.8e12, 2.8e12 (from vibrations of 1.0, 3.1 and 4.8 THz at the site, and 1.9 and 2.7 THz across the saddle)", "r²SCAN+rVV10": "6.2e-12, 3.5e-7, 9.2e-2, 9.3e1", "rev-vdW-DF2": "8.5e-13, 7.2e-8, 3.0e-2, 3.9e1", "PBEsol": "2.7e-12, 1.8e-7, 5.8e-2, 6.5e1", "HSE06": "6.6e-15, 1.5e-9, 1.9e-3, 4.5e0", "fastest_over_slowest": "9.4e2, 2.4e2, 50, 21"}}, "routes_in_r²SCAN+rVV10": {"barrier for hopping, in the easiest direction": "The route runs along [1-210]. On the corrected potential the route has 5 moves, of 1.5, 0.3, 0.8, 0.3 and 1.5 Å, and advances by (2.8, 1.5) Å.", "barrier for hopping, in any other direction": "The route runs across [1-210]. On the corrected potential the route has 2 moves, of 1.5 and 4.1 Å, and advances by (2.5, -4.5) Å."}, "sites_and_saddles_in_r²SCAN+rVV10": {"lowest site": {"nearest_neighbours_A": "1 N at 2.18, 1 Ga at 2.79", "height_over_the_clean_slab's_outermost_atom_A": 1.93, "most_displaced_atom_of_the_slab": "Ga, by 0.49 Å", "adatom's_Bader_charge_e": 0.61, "adatom's_Hirshfeld_moment_muB": 0.0, "highest_filled_and_lowest_empty_level_at_the_sampled_k_points_from_the_vacuum_eV": {"r²SCAN+rVV10": [-4.7, -3.64], "HSE06+D3(BJ)": [-4.92, -3.24]}, "atoms_around_the_adatom_A": "Sn 0.00 0.00 0.00; N 0.49 -0.91 -1.92; Ga -1.05 1.93 -1.72; Ga 1.61 0.45 -2.83; Ga -1.26 -1.11 -2.83; N 0.66 2.10 -2.84; N -2.13 0.59 -2.84; Ga 1.37 -2.53 -2.18; N 3.26 0.59 -1.92; N -2.28 -2.41 -1.92"}, "saddle of the hop in the easiest direction": {"energy_over_the_lowest_site_eV": 0.418, "nearest_neighbours_A": "1 N at 2.15, 2 Ga at 3.00", "height_over_the_clean_slab's_outermost_atom_A": 1.8, "most_displaced_atom_of_the_slab": "Ga, by 0.32 Å", "adatom's_Bader_charge_e": 0.55, "adatom's_Hirshfeld_moment_muB": 0.06, "highest_filled_and_lowest_empty_level_at_the_sampled_k_points_from_the_vacuum_eV": {"r²SCAN+rVV10": [-4.63, -3.95], "HSE06+D3(BJ)": [-4.71, -3.63]}, "adatom's_rough_share_of_the_motion_along_the_path": 0.59, "atoms_around_the_adatom_A": "Sn 0.00 0.00 0.00; N -0.34 -0.68 -2.01; Ga 0.77 0.66 -2.82; Ga 0.57 -2.33 -1.81; N 2.36 0.80 -1.76; Ga -1.87 2.18 -1.75; Ga -2.10 -0.90 -2.69; N -0.17 2.33 -2.73; Ga 3.28 -0.77 -2.03; N -2.97 0.82 -2.66; N 2.29 -2.24 -2.68"}, "saddle of the hop in another direction": {"energy_over_the_lowest_site_eV": 1.4, "nearest_neighbours_A": "2 Ga at 2.75", "height_over_the_clean_slab's_outermost_atom_A": 2.11, "most_displaced_atom_of_the_slab": "Ga, by 0.15 Å", "adatom's_Bader_charge_e": 0.37, "adatom's_Hirshfeld_moment_muB": 0.0, "highest_filled_and_lowest_empty_level_at_the_sampled_k_points_from_the_vacuum_eV": {"r²SCAN+rVV10": [-4.77, -3.87], "HSE06+D3(BJ)": [-4.93, -3.83]}, "adatom's_rough_share_of_the_motion_along_the_path": 0.92, "atoms_around_the_adatom_A": "Sn 0.00 0.00 0.00; Ga -1.50 -0.62 -2.22; Ga 1.34 0.91 -2.22; N 0.28 -0.51 -3.03; N -2.34 1.02 -2.13; N 0.42 2.52 -2.13; Ga 1.20 -2.21 -2.93; Ga -1.26 2.31 -2.95; N 0.11 -3.52 -2.10; N 2.89 -2.01 -2.10"}, "other site 1": {"energy_over_the_lowest_site_eV": 0.113, "nearest_neighbours_A": "1 N at 2.24, 1 N at 2.60, 1 Ga at 2.71, 1 Ga at 2.98", "height_over_the_clean_slab's_outermost_atom_A": 1.84, "most_displaced_atom_of_the_slab": "Ga, by 0.46 Å", "adatom's_Bader_charge_e": 0.64, "adatom's_Hirshfeld_moment_muB": 0.0, "highest_filled_and_lowest_empty_level_at_the_sampled_k_points_from_the_vacuum_eV": {"r²SCAN+rVV10": [-4.6, -3.82]}, "atoms_around_the_adatom_A": "Sn 0.00 0.00 0.00; N -1.06 -0.40 -1.93; N 1.62 0.98 -1.79; Ga -0.09 -2.12 -1.68; Ga 0.00 0.86 -2.85; Ga 2.54 -0.60 -2.11; N 1.54 -2.01 -2.81; N -0.91 2.57 -2.76; Ga -2.78 -0.67 -2.65"}}, "clean_surface": {"band_edges_on_a_Γ_centred_2x2_mesh_from_the_vacuum_eV": {"r²SCAN+rVV10": [-5.87, -3.9], "HSE06+D3(BJ)": [-6.27, -3.46]}, "the_same_at_the_k_points_of_the_adatom's_runs,_which_can_miss_the_edges": {"r²SCAN+rVV10": [-5.87, -3.91], "HSE06+D3(BJ)": [-6.27, -3.46]}}, "free_atom": {"moment_muB": {"r²SCAN+rVV10": 2.0, "rev-vdW-DF2": 2.0, "PBEsol": 2.0, "HSE06+D3(BJ)": 2.0}, "has_fractional_occupations_in": ["rev-vdW-DF2", "PBEsol"]}, "notes_on_the_results": {"doubts": ["For the saddle of the hop in another direction, the program warned in r²SCAN+rVV10 that it couldn't confirm the electronic state as the lowest.", "For the saddle of the hop in another direction, the program warned in HSE06+D3(BJ) of uncompensated moments.", "For the saddle of the hop in another direction, the program warned in HSE06+D3(BJ) that it couldn't confirm the electronic state as the lowest.", "In rev-vdW-DF2 and HSE06+D3(BJ) the spin differs between a site and its saddle. The barrier assumes that it changes freely, and a crossing of the two states elsewhere on the path could lie higher."]}, "run_times": ["r²SCAN+rVV10 relaxation of a clean slab (96 atoms): 100 s on 16 vCPUs (AMD EPYC).", "search for sites and paths on the learned potential PET-MAD-S v1.6.0 (97 atoms): 135 s on 8 vCPUs (Intel Xeon).", "r²SCAN+rVV10 single points that steer the search in the DFT code, 9 runs (97 atoms): 88 to 455 s each on 16 vCPUs (AMD EPYC, AMD EPYC 9755, Intel Xeon).", "search for sites and paths on the learned potential PET-MAD-S v1.6.0, corrected to the DFT points so far, 11 runs (97 atoms): 232 to 612 s each on 8 vCPUs (AMD EPYC, Intel Xeon).", "r²SCAN+rVV10 points that settle a minimum, and its search for lower states, in the DFT code, 2 runs (97 atoms): 651 to 948 s each on 16 vCPUs (Intel Xeon).", "r²SCAN+rVV10 points that settle a saddle, and its search for lower states, in the DFT code, 7 runs (97 atoms): 1,186 to 2,266 s each on 16 vCPUs (AMD EPYC, Intel Xeon).", "r²SCAN+rVV10 single point of a clean slab, with the search for lower states, in the DFT code (96 atoms): 75 s on 16 vCPUs (AMD EPYC).", "r²SCAN+rVV10 states of a free atom in the DFT code (1 atoms): 259 s on 8 vCPUs (AMD EPYC).", "r²SCAN+rVV10 single point of a clean slab, for its band edges, in the DFT code (96 atoms): 11 s on one H200.", "r²SCAN+rVV10 single points for the adatom's vibrations in the DFT code, 3 runs (97 atoms): 222 to 423 s each on 16 vCPUs (AMD EPYC 9755, Intel Xeon 6975P-C).", "rev-vdW-DF2 relaxation of a clean slab, 2 runs (96 atoms): 28 to 140 s each on 16 vCPUs (AMD EPYC).", "rev-vdW-DF2 single point of a clean slab, with the search for lower states, in the DFT code (96 atoms): 91 s on 16 vCPUs (AMD EPYC).", "rev-vdW-DF2 states of a free atom in the DFT code (1 atoms): 86 s on 8 vCPUs (AMD EPYC).", "rev-vdW-DF2 points that settle a minimum, and its search for lower states, in the DFT code, 2 runs (97 atoms): 571 to 701 s each on 16 vCPUs (Intel Xeon).", "rev-vdW-DF2 points that settle a saddle, and its search for lower states, in the DFT code, 2 runs (97 atoms): 437 to 804 s each on 16 vCPUs (AMD EPYC).", "PBEsol relaxation of a clean slab, 2 runs (96 atoms): 22 to 100 s each on 16 vCPUs (AMD EPYC).", "PBEsol single point of a clean slab, with the search for lower states, in the DFT code (96 atoms): 62 s on 16 vCPUs (AMD EPYC).", "PBEsol states of a free atom in the DFT code (1 atoms): 78 s on 8 vCPUs (AMD EPYC).", "PBEsol points that settle a minimum, and its search for lower states, in the DFT code, 2 runs (97 atoms): 276 to 277 s each on 16 vCPUs (Intel Xeon).", "PBEsol points that settle a saddle, and its search for lower states, in the DFT code, 2 runs (97 atoms): 581 to 1,152 s each on 16 vCPUs (Intel Xeon).", "HSE06+D3(BJ) single point of a clean slab, with the search for lower states, in the DFT code (96 atoms): 38 s on one H200.", "HSE06+D3(BJ) states of a free atom in the DFT code (1 atoms): 126 s on 8 vCPUs (AMD EPYC).", "HSE06+D3(BJ) single point of a clean slab, for its band edges, in the DFT code (96 atoms): 11 s on one H200.", "HSE06+D3(BJ) single points, with the search for lower states, in the DFT code, 2 runs (97 atoms): 184 to 197 s each on one H100.", "r²SCAN+rVV10 single points for the adatom's vibrations in the DFT code (97 atoms): 23 s on one H100.", "rev-vdW-DF2 points that settle a saddle, and its search for lower states, in the DFT code (97 atoms): 77 s on one H100.", "PBEsol points that settle a saddle, and its search for lower states, in the DFT code (97 atoms): 42 s on one H100."]}